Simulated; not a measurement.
{"formula": "SrSiN2", "space_group": "P2_1/c", "property": "Raman spectrum", "method": {"name": "harmonic modes at Γ, from force constants, Born charges and Raman tensors by perturbation theory in r²SCAN, with Placzek's formula for a powder's areas at 532 nm and 300 K, off resonance", "program": "The DFT code, with our own scripts for the modes, their symmetries and their areas", "known_error": "In our tests on 40 insulators, half of 110 measured Raman lines were met within 1.4%, and nine in ten within 7%; the line of largest area was the one that is measured strongest in 8 of 10 crystals (whose spectra we took from memory), and no efficiency was set against a measured one."}, "notes": ["Strongest means of largest area. Widths aren't calculated, and a narrow line may stand taller.", "Only a few kinds of bond are examined in naming a mode's motion, so it may also stretch others.", "The remaining notes are on the crystal's structure and ground state.", "The gap in r²SCAN is typically 20 to 30% too narrow, by our tests."], "caution": "Some of these results are doubtful; see the notes after them.", "values": {"lines_allowed_by_symmetry": 24, "strongest_line_cm-1": 299, "strongest_line_percent_of_area": 14, "strongest_line_efficiency_1e-9_per_cm_per_sr": 40, "total_efficiency_1e-9_per_cm_per_sr": 280, "lines": [{"frequency_cm-1": 95, "symmetry": "Ag", "area_percent_of_strongest": 28, "kinetic_energy_and_motion": "Sr 47%, N 39%"}, {"frequency_cm-1": 120, "symmetry": "Bg", "area_percent_of_strongest": 22, "kinetic_energy_and_motion": "Sr 98%"}, {"frequency_cm-1": 125, "symmetry": "Ag", "area_percent_of_strongest": 53, "kinetic_energy_and_motion": "Sr 92%"}, {"frequency_cm-1": 136, "symmetry": "Ag", "area_percent_of_strongest": 59, "kinetic_energy_and_motion": "Sr 97%"}, {"frequency_cm-1": 149, "symmetry": "Bg", "area_percent_of_strongest": 9, "kinetic_energy_and_motion": "Sr 98%"}, {"frequency_cm-1": 162, "symmetry": "Bg", "area_percent_of_strongest": "<1", "kinetic_energy_and_motion": "Sr 98%"}, {"frequency_cm-1": 162, "symmetry": "Ag", "area_percent_of_strongest": 40, "kinetic_energy_and_motion": "Sr 56%, N 32%"}, {"frequency_cm-1": 244, "symmetry": "Bg", "area_percent_of_strongest": 33, "kinetic_energy_and_motion": "N 92%"}, {"frequency_cm-1": 267, "symmetry": "Ag", "area_percent_of_strongest": 20, "kinetic_energy_and_motion": "N 55%, Si 41%"}, {"frequency_cm-1": 299, "symmetry": "Ag", "area_percent_of_strongest": 100, "kinetic_energy_and_motion": "N 82%, Si 17%"}, {"frequency_cm-1": 334, "symmetry": "Bg", "area_percent_of_strongest": 40, "kinetic_energy_and_motion": "N 62%, Si 37%"}, {"frequency_cm-1": 388, "symmetry": "Ag", "area_percent_of_strongest": 20, "kinetic_energy_and_motion": "N 71%, Si 28%"}, {"frequency_cm-1": 414, "symmetry": "Bg", "area_percent_of_strongest": 6, "kinetic_energy_and_motion": "N 88%"}, {"frequency_cm-1": 460, "symmetry": "Bg", "area_percent_of_strongest": 3, "kinetic_energy_and_motion": "Si 65%, N 34%"}, {"frequency_cm-1": 489, "symmetry": "Ag", "area_percent_of_strongest": 29, "kinetic_energy_and_motion": "Si 64%, N 35%"}, {"frequency_cm-1": 601, "symmetry": "Bg", "area_percent_of_strongest": 2, "kinetic_energy_and_motion": "Si 61%, N 38%"}, {"frequency_cm-1": 665, "symmetry": "Bg", "area_percent_of_strongest": 27, "kinetic_energy_and_motion": "N 74%, Si 26%; stretches Si–N"}, {"frequency_cm-1": 671, "symmetry": "Ag", "area_percent_of_strongest": 79, "kinetic_energy_and_motion": "N 82%, Si 18%; stretches Si–N"}, {"frequency_cm-1": 682, "symmetry": "Bg", "area_percent_of_strongest": 4, "kinetic_energy_and_motion": "Si 67%, N 33%; stretches Si–N"}, {"frequency_cm-1": 721, "symmetry": "Ag", "area_percent_of_strongest": 34, "kinetic_energy_and_motion": "N 51%, Si 49%"}, {"frequency_cm-1": 792, "symmetry": "Bg", "area_percent_of_strongest": 2, "kinetic_energy_and_motion": "N 91%; stretches Si–N"}, {"frequency_cm-1": 825, "symmetry": "Ag", "area_percent_of_strongest": 84, "kinetic_energy_and_motion": "N 68%, Si 32%; stretches Si–N"}, {"frequency_cm-1": 971, "symmetry": "Ag", "area_percent_of_strongest": "<1", "kinetic_energy_and_motion": "N 79%, Si 21%; stretches Si–N"}, {"frequency_cm-1": 1087, "symmetry": "Bg", "area_percent_of_strongest": 1, "kinetic_energy_and_motion": "N 83%, Si 17%; stretches Si–N"}], "optical_modes_by_where_symmetry_allows_them": {"Raman": "12Ag + 12Bg", "infrared": "11Au + 10Bu"}, "mean_electronic_permittivity": 4.43}, "structure": {"cell": {"a": 5.995, "b": 7.273, "c": 5.509, "beta": 113.49}, "sites": [["Sr", "4e", 0.1617, 0.0707, 0.3241], ["Si", "4e", 0.3926, 0.6413, 0.4343], ["N", "4e", 0.2819, 0.7274, 0.1188], ["N", "4e", 0.2932, 0.0899, 0.9162]], "relaxed_in": "r²SCAN", "starting_structure": "a measured one from the Crystallography Open Database"}, "ground_state": {"method": "r²SCAN", "program": "dft", "energy_above_hull_meV_per_atom": 0, "magnetic_order": "none"}, "notes_on_the_results": {"notes": ["The line at 825 cm⁻¹ is 84% as strong as the strongest, so a small error could make them change places.", "In the vibration at 299 cm⁻¹, with the largest move of an atom taken as 0.1 Å, the first-order changes of length include −0.10 to +0.10 Å for Sr–N (2.58 to 3.04 Å long, and changing most at 3.04).", "For the three strongest lines, the sites with at least 15% of the kinetic energy are: N2 (70%) and Si (17%) in the Ag line at 299 cm⁻¹; N2 (68%) and Si (32%) in the Ag line at 825 cm⁻¹; N2 (81%) and Si (18%) in the Ag line at 671 cm⁻¹. An element's sites are numbered in the structure's order.", "A separate calculation of its harmonic spectrum, by frozen waves, found no imaginary mode at its own wavevectors."]}, "run_times": {"this_property": ["r²SCAN DFPT Γ-point phonons, permittivity and Born charges with their ground state (16 atoms, 48 k-points, further k-points of its own for the field's response): 28 s on 16 vCPUs (AMD EPYC).", "r²SCAN DFPT Raman tensors and χ⁽²⁾ with their ground state (16 atoms, 3×3×3 k-mesh, 48-point k-mesh for the density and further k-points of its own for the field's response): 1.8 min on 16 vCPUs (AMD EPYC).", "Together these used 36 vCPU-minutes."]}}